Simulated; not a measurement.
{"material": "amorphous Zr₆₃Al₂₂Cu₁₅", "family": "amorphous metals", "design": {"base": "Zr", "second": "Cu", "second_percent": 15, "third": "Al", "third_percent": 22, "fourth": null, "fourth_percent": 0}, "nominal_atomic_percent": {"Al": 22.0, "Cu": 15.0, "Zr": 63.0}, "method": "One cell of this glass, which learned potentials quenched from the melt and DFT then relaxed. One cell's values scatter about the glass's. So fast a quench leaves more disorder than a real glass has, and the composition may really crystallise or unmix. VASP then calculated the cells in r²SCAN at one k-point, without spin. A cell counts as relaxed if no force is over 0.15 eV/Å. For the moduli, our DFT code relaxed the atoms of this cell further, to a tolerance of 0.01 eV/Å, in r²SCAN at one k-point, at VASP's volume and with spin treated as in VASP. No atom moved by more than 0.06 Å. Our DFT code then relaxed the atoms again under each of six strains, at ±1%. A cell gives no moduli if an atom then moves by over 0.15 Å. One k-point is coarse for a metal, so a finer mesh could move the moduli either way. The moduli are Voigt's averages, an upper bound. Neighbours are counted within the mean of their solid-angle shells, and their means are over the atoms. The mean bond length averages each kind of bond's median. The formation energy is from the elements' crystals and molecules, whose runs had their own cutoff and k-meshes, with no correction.", "check_against_measurements": {"summary": "Against measurements on amorphous metals, this method's mean error, and its root-mean-square error in a change, were: density 3% high and 9% (31 cases); Young's modulus 9% low and 17% (58 cases, and 2 with no value). Over amorphous materials of all sorts, they were 1% high and 2% for 50 bond lengths, and 1% high and 13% for 53 coordination numbers. No formation energy or thermal conductivity was compared. Magnetisations were compared almost only for alloys rich in Fe, Co and Ni. The spins start parallel, so a dilute alloy can keep a moment here and really be no ferromagnet, as Co₄₅Y₅₅ did, with 0.12 T. Moduli for which DFT relaxed the atoms under strain, as here, weren't compared with measurements. In those that were, a learned potential proposed how the atoms shift, which relaxes them less fully, and so gives stiffer values. So this record's method is probably further below measured moduli, on average, than that comparison shows.", "properties": {"density": {"bar": "missed, with an error in a change of 9%, against a bar of 5.5% and 80% for predicting no change", "least_change_taken_as_resolved": "10%"}, "Young's modulus": {"bar": "unchecked", "least_change_taken_as_resolved": "22%"}}}, "atoms_in_the_cell": {"Al": 21, "Cu": 15, "Zr": 62}, "density_g_per_cm3": 6.107, "youngs_modulus_gpa": 86.271, "mean_coordination": 12.286, "mean_bond_length_angstrom": 3.047, "formation_energy_ev_per_atom": -0.164, "bulk_modulus_gpa": 102.665, "shear_modulus_gpa": 31.719, "failures": [], "structure_from_the_learned_potential": {"cubic_cell_side_angstrom": 12.502, "positions_angstrom": {"Al": [[0.21, 9.114, 11.358], [10.322, 0.194, 1.736], [6.852, 6.533, 4.373], [1.411, 3.525, 4.926], [2.209, 8.519, 4.063], [5.471, 8.897, 11.799], [11.057, 4.708, 9.44], [2.993, 5.159, 0.991], [2.885, 7.691, 6.539], [11.711, 11.739, 4.04], [6.173, 7.47, 2.054], [10.231, 0.037, 8.442], [5.632, 5.014, 9.609], [0.791, 11.978, 11.004], [9.706, 6.558, 4.829], [11.591, 1.166, 12.291], [0.069, 3.871, 7.203], [2.49, 1.001, 5.285], [5.786, 1.565, 1.912], [10.754, 5.878, 0.213], [7.156, 3.645, 0.6]], "Cu": [[7.609, 10.026, 11.113], [7.86, 12.258, 10.381], [4.149, 3.086, 8.98], [2.119, 2.3, 7.455], [3.222, 7.542, 12.215], [8.625, 10.676, 0.78], [9.993, 10.665, 2.827], [11.634, 3.779, 11.621], [3.801, 7.125, 2.153], [3.376, 5.113, 10.932], [7.921, 2.712, 2.776], [11.027, 6.478, 2.708], [5.088, 8.77, 7.391], [10.779, 5.443, 6.818], [6.471, 9.846, 1.612]], "Zr": [[1.118, 7.795, 1.492], [4.443, 2.901, 12.229], [1.438, 2.815, 0.053], [3.424, 0.73, 10.325], [5.558, 4.531, 2.805], [0.573, 9.896, 6.173], [11.841, 10.334, 8.834], [3.842, 9.738, 1.682], [0.226, 1.595, 2.819], [2.122, 9.361, 8.836], [0.196, 10.944, 1.245], [7.549, 0.426, 7.871], [0.869, 6.19, 11.36], [10.327, 7.649, 10.128], [5.705, 11.852, 12.258], [8.506, 5.659, 7.986], [0.381, 6.768, 8.337], [1.517, 3.751, 9.711], [10.656, 8.261, 6.888], [7.561, 11.936, 2.903], [5.321, 10.736, 9.2], [8.353, 8.752, 3.412], [2.995, 10.245, 11.447], [5.141, 8.764, 4.405], [10.314, 11.252, 11.285], [4.399, 3.357, 5.479], [2.88, 0.215, 0.885], [7.607, 8.241, 6.482], [3.951, 7.411, 9.513], [8.721, 10.061, 8.674], [0.428, 4.765, 2.28], [12.193, 1.057, 6.193], [6.574, 1.492, 4.925], [9.63, 1.286, 4.39], [8.437, 5.0, 11.026], [10.243, 3.171, 1.4], [0.419, 6.408, 5.249], [9.528, 2.196, 10.378], [6.451, 2.199, 10.366], [6.628, 3.22, 7.612], [8.05, 4.17, 5.178], [1.891, 11.311, 3.566], [6.509, 11.057, 5.951], [3.489, 10.609, 6.148], [8.161, 1.085, 0.212], [1.769, 12.179, 8.115], [9.784, 2.717, 7.321], [12.198, 1.663, 9.416], [2.832, 5.032, 7.492], [9.654, 11.037, 5.892], [11.648, 8.803, 3.826], [4.615, 0.845, 7.319], [5.481, 6.064, 6.763], [8.2, 7.901, 0.005], [6.97, 7.564, 9.686], [5.614, 6.007, 12.27], [11.017, 3.868, 4.465], [3.233, 5.742, 4.299], [4.605, 12.126, 3.681], [3.166, 2.617, 2.72], [10.726, 8.693, 0.94], [8.504, 5.681, 2.186]]}}, "structure_relaxed_by_dft": {"cubic_cell_side_angstrom": 12.496, "positions_angstrom": {"Al": [[0.159, 9.136, 11.363], [10.336, 0.121, 1.692], [6.788, 6.541, 4.304], [1.41, 3.482, 4.934], [2.151, 8.465, 3.992], [5.482, 8.909, 11.836], [11.041, 4.703, 9.384], [3.04, 5.164, 0.962], [2.865, 7.717, 6.526], [11.74, 11.768, 4.02], [6.174, 7.549, 1.983], [10.313, 0.068, 8.465], [5.689, 5.044, 9.53], [0.77, 11.828, 10.922], [9.673, 6.583, 4.787], [11.783, 1.07, 12.367], [0.031, 3.865, 7.201], [2.549, 0.982, 5.264], [5.828, 1.647, 2.02], [10.848, 5.918, 0.236], [7.202, 3.652, 0.606]], "Cu": [[7.554, 10.107, 11.109], [7.855, 12.294, 10.416], [4.142, 3.096, 9.114], [2.1, 2.3, 7.402], [3.324, 7.488, 12.254], [8.606, 10.7, 0.832], [9.953, 10.688, 2.954], [11.618, 3.822, 11.581], [3.802, 7.067, 2.23], [3.442, 5.028, 10.917], [7.93, 2.798, 2.828], [11.041, 6.424, 2.703], [5.053, 8.757, 7.377], [10.681, 5.387, 6.811], [6.376, 9.977, 1.659]], "Zr": [[1.086, 7.727, 1.421], [4.498, 2.859, 12.294], [1.464, 2.933, 0.02], [3.402, 0.707, 10.34], [5.495, 4.577, 2.719], [0.583, 9.883, 6.102], [11.788, 10.251, 8.788], [3.744, 9.666, 1.631], [0.223, 1.624, 2.762], [2.136, 9.408, 8.794], [0.188, 10.815, 1.291], [7.57, 0.347, 7.901], [0.96, 6.261, 11.263], [10.332, 7.625, 10.085], [5.618, 11.933, 12.312], [8.43, 5.592, 8.096], [0.429, 6.759, 8.321], [1.514, 3.776, 9.657], [10.689, 8.201, 6.871], [7.583, 12.029, 2.905], [5.33, 10.708, 9.201], [8.186, 8.875, 3.542], [3.002, 10.219, 11.428], [5.074, 8.742, 4.41], [10.336, 11.226, 11.247], [4.393, 3.358, 5.381], [2.608, 0.209, 0.783], [7.594, 8.128, 6.497], [3.899, 7.392, 9.507], [8.75, 10.074, 8.658], [0.482, 4.769, 2.328], [12.203, 1.087, 6.16], [6.582, 1.438, 4.993], [9.667, 1.314, 4.348], [8.572, 5.007, 11.104], [10.236, 3.157, 1.372], [0.36, 6.416, 5.216], [9.568, 2.104, 10.458], [6.47, 2.247, 10.347], [6.532, 3.165, 7.536], [8.004, 4.227, 5.188], [1.932, 11.31, 3.56], [6.552, 10.952, 6.009], [3.524, 10.678, 6.131], [8.135, 1.066, 0.203], [1.766, 12.165, 8.076], [9.718, 2.669, 7.315], [12.265, 1.697, 9.52], [2.864, 5.0, 7.495], [9.728, 11.075, 5.931], [11.584, 8.788, 3.827], [4.606, 0.86, 7.368], [5.462, 6.043, 6.72], [8.212, 7.988, 12.464], [6.911, 7.658, 9.653], [5.704, 5.986, 12.224], [11.018, 3.853, 4.491], [3.158, 5.725, 4.373], [4.688, 12.037, 3.655], [3.145, 2.548, 2.682], [10.645, 8.729, 1.015], [8.51, 5.732, 2.124]]}}, "run_times": ["tight r²SCAN relaxation in our DFT code, 6 runs (98 to 102 atoms): 38 to 90 s each on 16 vCPUs (AMD EPYC).", "r²SCAN relaxations in our DFT code at a strain of each sign, 23 runs (98 to 102 atoms): 67 to 320 s each on 16 vCPUs (AMD EPYC, Intel Xeon)."]}